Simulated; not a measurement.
{"formula": "C30H28N4", "space_group": "P-1", "property": "spin–orbit splittings at the band edges", "method": {"name": "r²SCAN with spin–orbit coupling", "program": "dft", "known_error": "In our tests on 11 semiconductors with no atom heavier than tellurium, r²SCAN's split-off energies were typically 5% under the measured ones (in Carrier and Wei, arXiv:cond-mat/0403409), while its gaps are usually too narrow, and its spin splittings have had only one test against measurement (Sakano et al., arXiv:1205.3005)."}, "notes": ["The bands, and so the gap, were made self-consistent with spin–orbit coupling, with no atom moved.", "The crystal has an inversion, which with time reversal keeps every level twofold, so no band's spins are split.", "Coordinates of k are in the reciprocal axes of the conventional cell.", "The remaining notes are on the crystal's structure and ground state.", "In a crystal of molecules, the gap in r²SCAN+rVV10 was typically 35 to 45% narrower than by G₀W₀ in our tests."], "values": {"r²SCAN_gap_without_the_coupling_eV": 3.2, "r²SCAN_gap_with_the_coupling_eV": 3.2, "valence_top_at": "near k = (−0.08, 0.08, 0.42)", "conduction_bottom_at": "zone-boundary point k = (0.5, 0, −0.5)", "valence_spin_splitting_meV": 0, "valence_spin_splitting_coefficient_α_eV_Å": 0, "conduction_spin_splitting_meV": 0, "conduction_spin_splitting_coefficient_α_eV_Å": 0}, "structure": {"cell": {"a": 5.525, "b": 7.031, "c": 15.85, "alpha": 93.71, "beta": 98.22, "gamma": 111.69}, "sites": [["C", "2i", 0.0194, 0.0205, 0.1369], ["C", "2i", 0.0308, 0.545, 0.2293], ["C", "2i", 0.0517, 0.1587, 0.8151], ["C", "2i", 0.0832, 0.7084, 0.181], ["C", "2i", 0.1454, 0.3457, 0.0433], ["C", "2i", 0.1564, 0.4893, 0.7169], ["C", "2i", 0.1699, 0.9339, 0.9172], ["C", "2i", 0.2001, 0.6608, 0.6657], ["C", "2i", 0.2447, 0.1968, 0.7628], ["C", "2i", 0.2845, 0.1491, 0.1419], ["C", "2i", 0.2952, 0.3586, 0.7139], ["C", "2i", 0.2799, 0.7976, 0.4741], ["C", "2i", 0.3164, 0.9743, 0.42], ["C", "2i", 0.3491, 0.3141, 0.0947], ["C", "2i", 0.3935, 0.8799, 0.569], ["H", "2i", 0.0699, 0.7464, 0.6711], ["H", "2i", 0.0697, 0.6994, 0.4671], ["H", "2i", 0.1358, 0.4422, 0.2254], ["H", "2i", 0.1885, 0.4754, 0.0062], ["H", "2i", 0.226, 0.7322, 0.1384], ["H", "2i", 0.2036, 0.0648, 0.4387], ["H", "2i", 0.2397, 0.914, 0.3521], ["H", "2i", 0.279, 0.9667, 0.5916], ["H", "2i", 0.3495, 0.0939, 0.7585], ["H", "2i", 0.3786, 0.0337, 0.9257], ["H", "2i", 0.3795, 0.6988, 0.4528], ["H", "2i", 0.4374, 0.1212, 0.1839], ["H", "2i", 0.4396, 0.385, 0.6718], ["H", "2i", 0.4466, 0.5833, 0.9019], ["N", "2i", 0.1101, 0.7758, 0.9631], ["N", "2i", 0.3737, 0.709, 0.6176]], "relaxed_in": "r²SCAN+rVV10", "starting_structure": "a measured one from the Crystallography Open Database"}, "ground_state": {"method": "r²SCAN+rVV10", "program": "dft", "energy_above_hull_meV_per_atom": 174, "magnetic_order": "none"}, "notes_on_the_results": {"notes": ["Without the coupling, neither edge is a threefold level that lies clear of the other bands, so no split-off energy is given."]}, "run_times": {"this_property": ["r²SCAN single point, 2 runs (62 atoms): 11 s (24 k-points) and 15 s (84 k-points) on 16 vCPUs.", "r²SCAN single point with band energies, 3 runs (62 atoms, 24 k-points): from 17 s (bands at 15 k-points) to 35 s (bands at 79 k-points) on 16 vCPUs (Intel Xeon), summing to 73 s.", "r²SCAN+SOC single point with band energies (62 atoms, 24 k-points, with a search for the band edges over many further k-points): 36 s on 16 vCPUs (Intel Xeon).", "Together these used 36 vCPU-minutes."]}}